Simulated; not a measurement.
{"series": "AlH(CH3)Cl* → Al(CH3)Cl* + H*, on the clean faces of conductors", "what_changes": "the face", "about": "These values are gathered from the members' own records, and the series may have further members that aren't given here. A pair of members is compared in the methods that have both. The methods disagree on it if two put it in opposite orders, each by more than any stated margin, and it's otherwise too close to tell if one is within that margin. Signs are counted likewise. A percentage is null where the mean size is within the margin. Agreement between methods doesn't show that they're right.", "quantities": [{"quantity": "the reaction's energy, in eV", "methods_and_checks": ["Plane-wave PAW DFT. rev-vdW-DF2 made the structures and vibrations, from starts that learned potentials proposed, and r²SCAN+rVV10, optB88-vdW and RPBE are single points on those structures. optB88-vdW is close kin to rev-vdW-DF2, so their agreement shows little, and RPBE has no dispersion, so it binds large fragments too weakly. A star marks what is adsorbed. Each fragment is alone in its cell on a clean face, where a film that grows is crowded and rough. Energies are electronic, with no zero-point energy unless they say so. Against 9 binding energies of H, O and small molecules on Ru, Rh and Ir, derived from measurements, the mean absolute error was 0.33 eV (29% of the mean size) in rev-vdW-DF2, 0.49 (43%) in r²SCAN+rVV10, 0.33 (29%) in optB88-vdW and 0.29 (25%) in RPBE. In rev-vdW-DF2, all of them were too strong. RPBE's error is mostly that of NH₃ and two alkanes, which it binds too weakly or not at all. In rev-vdW-DF2, 7 differences between them of over 0.2 eV (0.61 on average) were 25% off, and 100% had the right sign. So rev-vdW-DF2 missed our pass mark (0.2 eV and 25%, with differences under 50% off and 85% right in sign). Trends between faces are barely tested. No measured case had a halogen, a precursor or a large ligand, or was on Mo or a compound. In all 26 whole reactions that were checked against tabulated enthalpies (of metal halides, carbonyls and RuO₄), all four methods put the way from the gaseous precursor to the film too far uphill, by a mean 1.6 to 1.9 eV a molecule (47% to 57% of the mean size). Their spread doesn't show this error, and how it's shared among the steps is unknown."], "members": [{"member": "Al₃Sc(111)", "rev-vdW-DF2": -0.4, "r²SCAN+rVV10": -0.44, "optB88-vdW": -0.38, "RPBE": -0.4}, {"member": "Al₃Ta(110)", "rev-vdW-DF2": 0.64, "r²SCAN+rVV10": 0.7, "optB88-vdW": 0.66, "RPBE": 0.61}, {"member": "Al₃Ti(110)", "rev-vdW-DF2": 0.0, "r²SCAN+rVV10": 0.01, "optB88-vdW": 0.05, "RPBE": 0.06}, {"member": "CoAl(110)", "rev-vdW-DF2": -0.15, "r²SCAN+rVV10": -0.24, "optB88-vdW": -0.11, "RPBE": -0.11}, {"member": "IrAl(110)", "rev-vdW-DF2": 0.05, "r²SCAN+rVV10": 0.1, "optB88-vdW": 0.04, "RPBE": 0.05}, {"member": "NiAl(100)", "rev-vdW-DF2": 0.0, "r²SCAN+rVV10": 0.08, "optB88-vdW": -0.02, "RPBE": -0.05}, {"member": "NiAl(110)", "rev-vdW-DF2": -0.09, "r²SCAN+rVV10": -0.12, "optB88-vdW": -0.06, "RPBE": -0.1}, {"member": "Ni₂Al₃(10-11)", "rev-vdW-DF2": 0.25, "r²SCAN+rVV10": 0.28, "optB88-vdW": 0.26, "RPBE": 0.22}, {"member": "RhAl(110)", "rev-vdW-DF2": 0.02, "r²SCAN+rVV10": 0.06, "optB88-vdW": 0.04, "RPBE": 0.03}, {"member": "RuAl(100)", "rev-vdW-DF2": 0.81, "r²SCAN+rVV10": 1.03, "optB88-vdW": 0.75, "RPBE": 0.7}, {"member": "RuAl(110)", "rev-vdW-DF2": 0.03, "r²SCAN+rVV10": -0.02, "optB88-vdW": 0.05, "RPBE": 0.03}, {"member": "γ-TiAl(110)", "rev-vdW-DF2": -0.5, "r²SCAN+rVV10": -0.53, "optB88-vdW": -0.44, "RPBE": -0.42}, {"member": "η₂-CuAl(001)", "rev-vdW-DF2": 0.29, "r²SCAN+rVV10": 0.48, "optB88-vdW": 0.24, "RPBE": 0.27}, {"member": "θ-CuAl₂(001)", "rev-vdW-DF2": 0.23, "r²SCAN+rVV10": 0.39, "optB88-vdW": 0.15, "RPBE": 0.19}, {"member": "θ-CuAl₂(101)", "rev-vdW-DF2": -0.11, "r²SCAN+rVV10": -0.27, "optB88-vdW": -0.07, "RPBE": -0.16}], "agreement": {"margin": 0.05, "all methods but RPBE": {"on_each_member's_sign": {"agree": 10, "disagree": 0, "too_close_to_tell": 5}, "on_each_pair's_order": {"agree": 88, "disagree": 3, "too_close_to_tell": 14}}, "all methods": {"on_each_member's_sign": {"agree": 10, "disagree": 0, "too_close_to_tell": 5}, "on_each_pair's_order": {"agree": 87, "disagree": 3, "too_close_to_tell": 15}}, "r²SCAN+rVV10 against rev-vdW-DF2": {"on_each_member's_sign": {"agree": 10, "disagree": 0, "too_close_to_tell": 5}, "on_each_pair's_order": {"agree": 91, "disagree": 0, "too_close_to_tell": 14}, "mean_difference": 0.0293, "mean_absolute_difference_as_percent_of_the_mean_size": 34.7, "mean_absolute_difference_in_changes_between_members_as_percent_of_their_mean_size": 31.4}, "optB88-vdW against rev-vdW-DF2": {"on_each_member's_sign": {"agree": 10, "disagree": 0, "too_close_to_tell": 5}, "on_each_pair's_order": {"agree": 88, "disagree": 0, "too_close_to_tell": 17}, "mean_difference": 0.006, "mean_absolute_difference_as_percent_of_the_mean_size": 14.8, "mean_absolute_difference_in_changes_between_members_as_percent_of_their_mean_size": 12.3}, "RPBE against rev-vdW-DF2": {"on_each_member's_sign": {"agree": 10, "disagree": 0, "too_close_to_tell": 5}, "on_each_pair's_order": {"agree": 88, "disagree": 0, "too_close_to_tell": 17}, "mean_difference": -0.01, "mean_absolute_difference_as_percent_of_the_mean_size": 14.8, "mean_absolute_difference_in_changes_between_members_as_percent_of_their_mean_size": 14.0}}}, {"quantity": "the barrier, as the rise from the reactants to the highest of them, the top and the products, in eV", "methods_and_checks": ["Plane-wave PAW DFT. rev-vdW-DF2 made the structures and vibrations, from starts that learned potentials proposed, and r²SCAN+rVV10, optB88-vdW and RPBE are single points on those structures. optB88-vdW is close kin to rev-vdW-DF2, so their agreement shows little, and RPBE has no dispersion, so it binds large fragments too weakly. A star marks what is adsorbed. Each fragment is alone in its cell on a clean face, where a film that grows is crowded and rough. Energies are electronic, with no zero-point energy unless they say so. Against 15 barriers of small molecules on Ru, Rh, Ir and NiAl, derived from measurements (three are those of functionals that match molecular beams, one of them RPBE), the mean absolute error was 0.41 eV (46% of the mean size) in rev-vdW-DF2, 0.50 (55%) in r²SCAN+rVV10, 0.35 (39%) in optB88-vdW and 0.16 (18%) in RPBE. On average rev-vdW-DF2 put the 7 from the gas 0.56 eV (77%) too low, the 5 splittings on the surface 0.29 eV (31%) too low and the 3 recombinations 0.28 eV (22%) too high. In rev-vdW-DF2, 29 differences between them of over 0.2 eV (0.87 on average) were 58% off, and 86% had the right sign. So rev-vdW-DF2 missed our pass mark (0.2 eV and 25%, with differences under 50% off and 85% right in sign). RPBE met it. Trends between faces are barely tested. No measured case had a halogen, a precursor or a large ligand, or was on Mo or a silicide. In all 26 whole reactions that were checked against tabulated enthalpies (of metal halides, carbonyls and RuO₄), all four methods put the way from the gaseous precursor to the film too far uphill, by a mean 1.6 to 1.9 eV a molecule (47% to 57% of the mean size). Their spread doesn't show this error, and how it's shared among the steps is unknown."], "members": [{"member": "Al₃Sc(111)", "rev-vdW-DF2": 0.0, "r²SCAN+rVV10": 0.0, "optB88-vdW": 0.01, "RPBE": 0.02}, {"member": "Al₃Ta(110)", "note": "The minimum just after the top lies 0.20 eV below the products apart, so the way back from there is that much higher.", "rev-vdW-DF2": 0.64, "r²SCAN+rVV10": 0.7, "optB88-vdW": 0.66, "RPBE": 0.61}, {"member": "Al₃Ti(110)", "r²SCAN+rVV10": 0.4, "optB88-vdW": 0.39, "RPBE": 0.36}, {"member": "CoAl(110)", "rev-vdW-DF2": 0.03, "r²SCAN+rVV10": 0.05, "optB88-vdW": 0.05, "RPBE": 0.03}, {"member": "IrAl(110)", "note": "In DFT a rough band between a minimum of the reactants and one of the products showed no saddle above both, so the top is the highest minimum on it. ", "rev-vdW-DF2": 0.21, "r²SCAN+rVV10": 0.23, "optB88-vdW": 0.23, "RPBE": 0.21}, {"member": "NiAl(100)", "rev-vdW-DF2": 0.36, "r²SCAN+rVV10": 0.47, "optB88-vdW": 0.34, "RPBE": 0.35}, {"member": "NiAl(110)", "rev-vdW-DF2": 0.08, "r²SCAN+rVV10": 0.07, "optB88-vdW": 0.1, "RPBE": 0.07}, {"member": "Ni₂Al₃(10-11)", "rev-vdW-DF2": 0.44, "r²SCAN+rVV10": 0.53, "optB88-vdW": 0.44, "RPBE": 0.43}, {"member": "RhAl(110)", "rev-vdW-DF2": 0.04, "r²SCAN+rVV10": 0.06, "optB88-vdW": 0.05, "RPBE": 0.04}, {"member": "RuAl(100)", "rev-vdW-DF2": 1.04, "r²SCAN+rVV10": 1.25, "optB88-vdW": 0.99, "RPBE": 0.94}, {"member": "RuAl(110)", "rev-vdW-DF2": 0.04, "r²SCAN+rVV10": 0.04, "optB88-vdW": 0.06, "RPBE": 0.03}, {"member": "γ-TiAl(110)", "rev-vdW-DF2": 0.03, "r²SCAN+rVV10": 0.05, "optB88-vdW": 0.08, "RPBE": 0.12}, {"member": "η₂-CuAl(001)", "rev-vdW-DF2": 0.73, "r²SCAN+rVV10": 0.86, "optB88-vdW": 0.76, "RPBE": 0.74}, {"member": "θ-CuAl₂(001)", "rev-vdW-DF2": 0.52, "r²SCAN+rVV10": 0.7, "optB88-vdW": 0.51, "RPBE": 0.49}, {"member": "θ-CuAl₂(101)", "rev-vdW-DF2": 0.22, "r²SCAN+rVV10": 0.1, "optB88-vdW": 0.19, "RPBE": 0.15}]}]}